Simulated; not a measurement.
{"formula": "CsPbFe2Cl8", "space_group": "P-1", "property": "magnetic ground state among collinear orders", "method": {"name": "r²SCAN+U+rVV10 (U = 2.5 eV on Fe)", "program": "dft", "known_error": "On oxides and halides with a U in our tests, it told rightly whether a magnet has a net moment or is an antiferromagnet in 158 of 184, missed measured ordered moments by 0.3 μB on average, and gave an order to 10 of 11 that really have none. Its competing phases and elements may have used any of our builds. Put on one zero, their energies agreed within 0.13 meV per atom in nine of ten, but about one magnetic run in fifty ended in another state."}, "notes": ["The moments are spins alone, and a site's is that within a sphere whose radius is about 0.4 of its atom's shortest bond.", "A label such as Cl3 counts that element's sites, in the structure's order.", "The values with spin–orbit coupling rest on a further run, with no atom moved and the spins started along c. All the others leave it out.", "With a U, an order of the d orbitals can distort a crystal far more than it really does."], "caution": "Some of these results are doubtful; see the notes after them.", "structure": {"cell": {"a": 6.106, "b": 6.364, "c": 10.18, "alpha": 82.88, "beta": 81.07, "gamma": 72.28}, "sites": [["Cs", "1a", 0, 0, 0], ["Pb", "1b", 0, 0, 0.5], ["Fe", "2i", 0.4282, 0.4009, 0.2778], ["Cl", "2i", 0.1798, 0.6919, 0.7205], ["Cl", "2i", 0.2884, 0.7762, 0.2748], ["Cl", "2i", 0.299, 0.2753, 0.4848], ["Cl", "2i", 0.3787, 0.2829, 0.0914]], "relaxed_in": "r²SCAN+U+rVV10 (U = 2.5 eV on Fe)", "starting_structure": "a calculated one from the Alexandria database"}, "values": {"magnetic_order": "ferromagnetic", "kind_of_order_is_decided_in_this_method": false, "net_moment_μB_per_formula_unit": 9.0, "magnetisation_T": 0.28, "site_moments_μB": {"Fe": 3.71, "Cl3": 0.08, "Cl4": 0.11, "Cl2": 0.08, "Cl1": 0.09}, "spin_polarisation_at_fermi_level_percent": -100, "whole_band_gap_of_the_insulating_spin_eV": 4.68, "with_spin_orbit": {"sizes_of_spin_moments_μB": {"Fe": 3.71}, "net_spin_moment_μB_per_formula_unit": 9.0}, "without_it_on_the_same_k_points": {"sizes_of_spin_moments_μB": {"Fe": 3.71}, "net_spin_moment_μB_per_formula_unit": 9.0}, "list_of_orders_from_another_structure_or_filling": [{"order": "spins opposed in none of the Fe–Fe pairs at 5.21 Å, none at 5.47 Å and half at 6.31 Å", "energy_meV_per_magnetic_atom": -5.2}, {"order": "spins opposed in none of the Fe–Fe pairs at 5.21 Å, all at 5.47 Å and half at 6.31 Å", "energy_meV_per_magnetic_atom": -4.0}, {"order": "spins opposed in all of the Fe–Fe pairs at 5.21 Å, none at 5.47 Å and half at 6.31 Å", "energy_meV_per_magnetic_atom": -3.1}, {"order": "spins opposed in all of the Fe–Fe pairs at 5.21 Å, all at 5.47 Å and half at 6.31 Å", "energy_meV_per_magnetic_atom": -3.0}, {"order": "parallel spins", "energy_meV_per_magnetic_atom": 0}]}, "ground_state": {"method": "r²SCAN+U+rVV10", "program": "dft", "energy_above_hull_meV_per_atom": 102}, "notes_on_the_results": {"notes": ["By their coarse meshes of k-points, the list's energies can be several meV off.", "The runs in the list of orders had another structure, spin state or filling of the orbitals than the ground state, so their energies don't measure the coupling of its spins.", "The polarisation is averaged over about 0.1 eV, and is negative since it favours the minority spin.", "The crystal's relaxation began in space group C2/m with 12 atoms in the primitive cell, and didn't keep that symmetry.", "The magnetic order is undecided, since an order that lay near or below parallel spins in rougher runs has no final run on this structure. The values are for the lowest that has one.", "This is the lowest state found from 19 collinear starts. The list's distances and energies, per Fe, are from rougher runs with fewer k-points, on the structure to which parallel spins first relaxed. With the two compared states relaxed and with the full k-points, the best other state lies 4.2 meV per Fe higher. The list leaves out further states, from +0.1 up.", "Parallel spins gain 21 meV per Fe by a distortion that changes the crystal's symmetry, to which an opposed order led.", "Another order, which lay 4.0 meV per Fe below parallel spins in the rougher runs, has no final run on this state's structure. So their lead may be smaller.", "The electrons with a U may settle in several states, and this is the lowest that a search found in this cell. The orbitals with a U have less symmetry than the starting structure, and the atoms were free to follow.", "The ground state's Fermi level lies about 0.2 eV above a gap of about 1.1 eV, with 1 electron between them for every 12 atoms, and about 0.1 eV below a gap of about 1.5 eV, with 1 hole between them for every 12 atoms. It is a half-metal, with its gap in the majority spin.", "The crystal comes out as a metal with its U, which suits insulators: a U favours moments, and an order of charges or orbitals that would open a gap can be missed."]}}